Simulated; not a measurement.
{"formula": "YAuZn11", "space_group": "C2/m", "property": "electric field gradients and quadrupole couplings", "method": {"name": "r²SCAN", "program": "dft", "known_error": "These runs use's own PAW data, which differ from the ground state's."}, "notes": ["The gradients are for atoms at rest. Vzz is the tensor's principal value of largest size. A coupling is the size of eQVzz/h, for the isotope's tabulated quadrupole moment Q (Stone, IAEA, INDC(NDS)-0833, 2021). A site's number counts its element's sites in the structure's order.", "Spin–orbit coupling is left out, which can move the gradients at and beside Au. In our tests it moved some heavy elements' by next to nothing, and Bi's in Bi₂Se₃ by over half.", "At Y, Zn1, Zn2, Zn3 and Zn4, a coarser mesh of k-points may change the gradient by up to a quarter, or by 0.04 × 10²¹ V/m² where it is small."], "caution": "Some of these results are doubtful; see the notes after them.", "values": {"sites": {"Y": {"Vzz_1e21_V_per_m2": -1.25, "asymmetry": 0.52}, "Au": {"Vzz_1e21_V_per_m2": -6.51, "asymmetry": 0.77, "Vzz_axis": "at 89° to its shortest bond (to Zn)", "isotope": "197Au", "quadrupole_coupling_size_MHz": 86.1, "highest_NQR_line_MHz": 47.1}, "Zn1": {"Vzz_1e21_V_per_m2": 2.79, "asymmetry": 0.95, "isotope": "67Zn", "quadrupole_coupling_size_MHz": 8.23, "highest_NQR_line_MHz": 2.19}, "Zn2": {"Vzz_1e21_V_per_m2": -1.66, "asymmetry": 0.41, "isotope": "67Zn", "quadrupole_coupling_size_MHz": 4.9, "highest_NQR_line_MHz": 1.42}, "Zn3": {"Vzz_1e21_V_per_m2": 2.56, "asymmetry": 0.61, "isotope": "67Zn", "quadrupole_coupling_size_MHz": 7.56, "highest_NQR_line_MHz": 2.13}, "Zn4": {"Vzz_1e21_V_per_m2": 3.54, "asymmetry": 0.95, "isotope": "67Zn", "quadrupole_coupling_size_MHz": 10.4, "highest_NQR_line_MHz": 2.78}}}, "structure": {"cell": {"a": 5.16, "b": 12.525, "c": 6.742, "beta": 112.31}, "sites": [["Y", "2a", 0, 0, 0], ["Au", "2c", 0, 0, 0.5], ["Zn", "2d", 0, 0.5, 0.5], ["Zn", "4e", 0.25, 0.25, 0], ["Zn", "8j", 0.0999, 0.3899, 0.214], ["Zn", "8j", 0.1833, 0.1789, 0.3528]], "relaxed_in": "r²SCAN", "starting_structure": "a calculated one from the Alexandria database"}, "ground_state": {"method": "r²SCAN", "program": "dft", "energy_above_hull_meV_per_atom": 21, "magnetic_order": "none"}, "notes_on_the_results": {"notes": ["At Au, a coarser mesh of k-points changes the gradient by 6%.", "By Löwdin's projections in the DFT code, Au's d orbitals hold 9.74 electrons, and dxy + dx²−y² − (dxz + dyz)/2 − dz² is 0.00, with z along the axis of Vzz. These counts move charge from anions to cations, so they compare only between sites with like neighbours, and to about 0.03 electron. A positive imbalance makes Vzz more positive, but uneven p orbitals, which aren't counted, often outweigh it.", "The gradient at Au is less sure than the known error says. Those of linear gold(I) were 11 to 38% too small, and those of square-planar gold(III) up to 1.9 mm/s off, most of all where the measured one is near zero.", "Where the asymmetry is near 1, Vzz's sign and axis say little."]}, "run_times": {"this_property": ["r²SCAN single point with electric field gradients (13 atoms, 900 k-points): 85 s on 4 vCPUs (Intel Xeon).", "r²SCAN single point with electric field gradients on a coarser k-mesh as a check (13 atoms, 450 k-points): 75 s on 4 vCPUs (Intel Xeon).", "r²SCAN single point (13 atoms, 450 k-points): 24 s on 16 vCPUs (AMD EPYC).", "Together these used 17 vCPU-minutes."]}}